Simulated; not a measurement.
{"formula": "Hf4VZn3", "space_group": "P4/mmm", "property": "magnetic moments under pressure", "method": {"name": "r²SCAN, from cells of slightly less and more volume with the shape and atoms relaxed, at 0 K", "program": "dft", "known_error": "In our tests of r²SCAN on three strongly magnetic metals, the net moment's fall with pressure was within 12% of the measured one in two of them, but three times too small in YFe₂, and in 29 crystals whose d ln m/d ln V was 1 or more, another meta-GGA found no magnetic order in half, and typically differed by a factor of two in the rest."}, "notes": ["The values leave out spin–orbit coupling.", "The remaining notes are on the crystal's structure and ground state.", "r²SCAN can give a metal moments that are too large, or that the real one lacks, and can choose the wrong order."], "structure": {"cell": {"a": 3.3, "c": 13.185}, "sites": [["Hf", "2g", 0, 0, 0.1272], ["Hf", "2g", 0, 0, 0.3764], ["V", "1c", 0.5, 0.5, 0], ["Zn", "1d", 0.5, 0.5, 0.5], ["Zn", "2h", 0.5, 0.5, 0.2522]], "relaxed_in": "r²SCAN", "starting_structure": "a calculated one from the Alexandria database"}, "values": {"log_moment_slope_with_log_volume": 0.97, "hydrostatic_bulk_modulus_GPa": 124}, "ground_state": {"method": "r²SCAN", "program": "dft", "energy_above_hull_meV_per_atom": 0, "magnetic_order": "antiferromagnetic"}, "notes_on_the_results": {"notes": ["With 2% less and more volume (steps of 0.02 in ln V), and the shape and atoms relaxed, in the same magnetic order, the pressure changes by +2.58 and −2.38 GPa, which is a bulk modulus of 124 GPa. Each 1% of volume changes a by 0.32% and c by 0.35%.", "The integral of the spin density's size, which is 0.40 μB per atom, changes by −1.95% when squeezed and by +1.93% when stretched, so d ln m/d ln V is 0.97."]}, "run_times": {"this_property": ["r²SCAN relaxation in a fixed cell, 5 runs (16 atoms, 324 k-points, spin-polarised): from 35 s (1 step) to 94 s (3 steps) on 16 vCPUs, summing to 5.5 min."]}}